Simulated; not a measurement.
{"formula": "Cs3Ca2NpS6", "space_group": "C2/m", "property": "orbital make-up of the electronic states", "method": {"name": "r²SCAN+rVV10, with Löwdin's projections of the states", "program": "our DFT code", "known_error": "In our tests on 61 crystals, our DFT code and VASP agreed within 0.05 eV on a centre and 1 point on a share nine times in ten, but another choice of orbitals often changes a share by 10 to 60% of itself, and typically moves a centre by 0.1 eV, or by 0.3 for an early metal's d and 0.7 for a metal's p."}, "notes": ["Our DFT code projects the states on free atoms' orbitals, made orthogonal by Löwdin's method, and our own script averages over energy, so counts and shares are approximate.", "A shell's centre is the mean energy of the middle 80% of its filled states, over all its element's atoms, and its marks are the means around their 10% and 90% points. Its count includes its share of the bonds, so a formally empty shell has one too.", "Energies are from the valence-band top, and states are counted down to −12 eV, or −17 for Cs 5p, Np 6d and S 3p. A shell may have gaps between its marks, so its centre is a mean and needn't be a level. Weight in a distant band can pull a mark far out, and the centre too.", "In reality the 5f states of Np are much changed by spin–orbit coupling and by correlation, which are left out, so their figures are only a rough guide.", "The shares of the highest filled and the lowest empty state are means over any states that are degenerate with them. Those within 0.3 eV can differ, since a flatter band nearby can outweigh that state.", "The rest of the states lies in shells that aren't named, such as most elements' outer s, or in no orbital, as between the atoms. Most metals' empty p shells aren't projected on, so their neighbours' counts and shares take in part of that weight.", "The empty d shell of Ca is projected on for the shares, and not for the counts.", "The empty d shell of Cs isn't projected on, so the other atoms' shares take in part of that weight.", "The d shells of Ca and Np are wide enough to take in part of the neighbours' states, so their weight in the filled states can be too high.", "These states are calculated without spin–orbit coupling, which would split Cs 5p.", "The remaining notes are on the crystal's structure and ground state.", "A partly filled 5f shell has several states in r²SCAN, and a calculation can end in one that is up to 0.1 eV per atom above the lowest, with another gap and another ranking of the magnetic orders.", "The ground state's moments on neptunium are the spins alone, without the orbital moments that spin–orbit coupling brings. The real moments on neptunium, and their order, may be quite different, or they may vanish.", "r²SCAN puts the filled 5f levels of neptunium too high and the empty ones too low, so the real gap may be much wider than r²SCAN's.", "r²SCAN+rVV10 can choose the wrong magnetic order, or give one to a crystal that really has none."], "caution": "The crystal's structure or ground state is in some doubt; see the notes after the results.", "structure": {"cell": {"a": 7.109, "b": 12.33, "c": 8.315, "beta": 106.53}, "sites": [["Cs", "2a", 0, 0, 0], ["Cs", "4g", 0, 0.3253, 0], ["Ca", "4h", 0, 0.1658, 0.5], ["Np", "2d", 0, 0.5, 0.5], ["S", "4i", 0.2529, 0, 0.6863], ["S", "8j", 0.2151, 0.3446, 0.6813]], "relaxed_in": "r²SCAN+rVV10", "starting_structure": "a calculated one from the Alexandria database"}, "values": {"filled_shells": {"Cs 5p": {"electrons_per_atom": 6.0, "centre_eV": -8.31, "lower_mark_eV": -8.9, "upper_mark_eV": -8.0}, "Np 6d": {"electrons_per_atom": 2.6, "centre_eV": null, "lower_mark_eV": null, "upper_mark_eV": -1.8}, "Np 5f": {"electrons_per_atom": 3.9, "centre_eV": -0.96, "lower_mark_eV": -1.7, "upper_mark_eV": -0.1}, "S 3p": {"electrons_per_atom": 5.0, "centre_eV": -1.61, "lower_mark_eV": -2.6, "upper_mark_eV": -0.8}}, "shares_within_0.3_eV_of_the_valence_band_top_percent": {"Np 5f": 65, "S 3p": 31, "Ca 3d": 2, "the rest": 2}, "shares_within_0.3_eV_of_the_conduction_band_bottom_percent": {"Np 5f": 58, "S 3p": 34, "Ca 3d": 2, "the rest": 6}, "shares_of_the_highest_filled_state_percent": {"Np 5f": 59, "S 3p": 37, "Ca 3d": 2, "the rest": 2}, "shares_of_the_lowest_empty_state_percent": {"Np 5f": 65, "S 3p": 26, "Ca 3d": 3, "the rest": 7}, "other_spins_edge_below_the_valence_band_top_eV": 0.58, "other_spins_edge_above_the_conduction_band_bottom_eV": 0.91, "top_and_bottom_have_opposite_spins": false}, "ground_state": {"method": "r²SCAN+rVV10", "program": "our DFT code", "energy_above_hull_meV_per_atom": 15, "magnetic_order": "ferromagnetic", "kind_of_order_is_decided_in_this_method": false}, "notes_on_the_results": {"notes": ["Part of Np 6d lies far down, among the s bands, which pull its lower mark down to −11.6 eV, and can pull its centre too, which comes out at −4.07 eV, so neither is given as a value.", "The highest energy at which Cs 5p holds most of the states is −7.86 eV, and the next band begins 4.70 eV above that.", "The remaining notes are on the crystal's structure and ground state.", "The magnetic order is undecided, since the lowest states are too close to rank with confidence.", "The gap depends on the order: in r²SCAN+rVV10 and on the same k-points, another state, with opposed spins and no net moment, has a gap that is 0.08 eV wider.", "A distortion to a lower symmetry strains the crystal by up to 0.3% and shifts atoms by up to 0.01 Å, which is averaged out in the structure that is given."]}, "run_times": {"this_property": ["Our DFT code, r²SCAN+rVV10 single point with density of states, 2 runs (24 atoms, 60 k-points, 280-point k-mesh for the density of states, spin-polarised): 7.3 to 7.9 min each on 16 vCPUs (Intel Xeon).", "Of these, the runs added for the analysis of the shells (methods run: r²SCAN+rVV10) used 2.1 vCPU-hours.", "Of these, the runs added for the analysis of the band edges (methods run: r²SCAN+rVV10) used 2.0 vCPU-hours.", "A calculation may also rest on runs that weren't added for it."]}}